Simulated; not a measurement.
{"film": "amorphous In–Ga–Sn–Zn oxide (In:Ga:Sn:Zn = 2:1:1:2)", "defect": "an oxygen vacancy", "series": "Oxygen vacancies in amorphous In–Ga–Sn–Zn oxide (In:Ga:Sn:Zn = 2:1:1:2), from site to site", "method": "Plane-wave PAW DFT in our DFT code, at the one k-point (¼, ¼, ¼) and at the film's own fixed lattice. r²SCAN found the structures, with the middle of a smooth cutoff at 330 eV in the searches and then at 540 eV. HSE06, DD-PBE0 and HISS are single points at those structures, at 510 eV. DD-PBE0 has 1/ε∞ = 0.259 of exact exchange, by the film's calculated ε∞, and HISS is a double range-separated hybrid. An even number of electrons was relaxed without spin, and then tested for a lower magnetic state in r²SCAN, but in the hybrids only at saddles with a narrow gap. \"HSE06, relaxed\" is no single point, but has each structure converged again in HSE06. At each charge DFT relaxed starting structures about the site, and for a full shell that stayed there a learned potential proposed more. The lowest form at the site was taken, which needn't be the lowest in the cell. Where hops were searched, it then settled, step by step, into any lower minimum that it reaches with its electrons kept, either over less than 0.2 eV or, if that minimum is no hop away, by a way no higher than its lowest hop. Values are for the settled form unless they say otherwise. A vacancy lies at that O site of the perfect film which is left over when all O are matched to those by the least movement, so it can move while trapped electrons stay on some of the same metals. An ionised one often settles at another site, and its main level then includes that move. Annealing, which wasn't done, would let an ionised one find lower sites and the glass close up further about it, and so raise its levels. Where no other start held two electrons, some moved metals or an O by 1 to 3 Å to make room for them, and how fast such a form arises is unknown. A formation energy has the Fermi level at the conduction edge, counts O from ½O₂ and H from ½H₂ at rest, and has Kumagai and Oba's correction for a charge's images. A level (q/q′) is the Fermi level at which those charges tie. Levels are counted from the same method's conduction edge in the perfect cell, with its atoms at rest, so a negative one is in the gap and a positive one in the band. That edge is at Γ, from a 2×2×2 mesh. Electrons that spread over more than a quarter of the atoms are the band's, and give no value. Atoms' shares and charges, lengths and harmonic wavenumbers are r²SCAN's. A free energy adds the ideal gas and three modes for each atom that comes or goes, and no other change in the film's vibrations or edges. To see whether the glass itself had relaxed, each full shell's form was undone, with any missing O put back in the best of up to 25 holes. A form one hop away wasn't, and may include such a gain. It's the end of one of the lowest few hops, and others may end lower. A metal counts as bonded to O and to H within 2.65 and 2.45 Å for In, 2.35 and 2.2 Å for Ga, 2.6 and 2.35 Å for Sn and 2.5 and 2.25 Å for Zn. A bond to O is broken or made if it passes that by 0.15 Å on both sides. Coordinates are in Å from the O, the vacant site, the H or the middle of two H.", "film's_making": "The film is modelled by 6 cubic and periodic cells of 145 atoms, with no surface and no hydrogen of their own. They're fully oxidised (In at +3, Ga at +3, Sn at +4, Zn at +2), so no cation dopes them, and they have no carriers. A learned potential cooled each from a melt, at 30 K/ps from 1,900 to 700 K, at no pressure. Its cations began mixed at random, and cells so small can't show whether they would separate. 1 more of this film's cells was dropped for beginning to crystallise. r²SCAN relaxed the cells to zero pressure, though a cube keeps a shear stress, mostly of 1 to 2 GPa, and aged them: it put a vacancy (neutral, and +2) or a proton at each O, or a hydride beside each metal atom, relaxed, undid that and relaxed again, and kept forms that were over 0.04 eV lower with no O–O or metal–metal bond. A wider search can still find lower ones. A sputtered or ALD film isn't made so, and its structure may differ.", "known_errors": "A random sample of defects was repeated, across some tens of amorphous oxides of In or Sn with various other cations. At the same structures, 34 r²SCAN levels differed in VASP by 0.03 eV, and 70 formation energies by 0.05 (root mean squares; 2 and 4% of the gap). From each method's conduction edge, 136 levels lay on average 0.53 eV higher in r²SCAN than in the RPA with G₀W₀'s edge, and 0.38 higher in HSE06 (20 and 14% of G₀W₀'s gap). DD-PBE0's and HISS's differed from the RPA's by 2 and 4% of it (root mean squares), though their gaps are 19 and 23% wider. None of those was a one-electron level, or that of a hydroxyl's own search. The following tests are of the same methods in amorphous In–Ga–Zn oxides, and not in this film. At 34 sites r²SCAN's search was repeated with twice the effort and another seed. Of their 60 forms, 49 kept their energy within 0.05 eV. Seven came out lower, by up to 0.4 eV (about 30% of r²SCAN's gap), and four higher, by up to 0.75. Forms in five compositions were relaxed again in cells eight times as large, in r²SCAN at the lower cutoff and with no new search. Some bare vacancies then gave their electrons to the band, and fell by 0.4 to 1.5 eV (30% of r²SCAN's gap or more), so the small cell can hold forms that a film wouldn't. They were all three neutral ones whose filled level lay within 0.3 eV of the conduction edge, three of 13 from there to 0.7, and seven of nine at +1 within 0.6, but none of 13 deeper forms. With electrons kept at the defect, 39 levels moved by 0.05 eV (root mean square; 4% of that gap), and 81 formation energies by 0.06, but 20 others, in which more than five atoms move over 0.5 Å, by 0.18 (15%). Where the ionised vacancy barely stays at its site, how far it settles depends on the search. ", "lab_check": "Nothing that this method gives for defects in this film has been checked against measurements. Against six measured amorphous oxides with Sn or Mg, HSE06's gaps were on average 31% too narrow, and HISS's and DD-PBE0's 12 and 15% off (root mean squares). What follows is of the same method in oxides of In, Ga and Zn alone. We found no measured thermodynamic level or formation energy of this defect in an amorphous film, so those and their trends with composition are unchecked. In crystalline ZnO, each method makes the vacancy deep, with no stable +1 charge, as is observed. Its filled level's depth there was 32% (1.0 eV) less than its absorption peak's energy in HSE06, which misses our bar of 0.8 eV, and 9 to 11% less in DD-PBE0 and HISS. With no bar set, 53 neutral vacancies' filled levels in amorphous InGaZnO₄ were compared with the mean optical depths of states in two sorts of transistor, which were put down to vacancies only by comparison with DFT. On average HSE06's were 17 and 31% too shallow, DD-PBE0's 36 and 13% too deep, and HISS's within 15%. HSE06's gap of amorphous InGaZnO₄ is 21% under measured ones, and DD-PBE0's and HISS's are 8 to 9% over.", "cell": {"atoms": "In20 Ga10 Sn10 Zn20 O85", "side_Å": 12.12, "film's_density_g/cm³": 6.36}, "site": "cell 5, site 96 (In3Sn), an O that was chosen at random, apart from its cell's others, but its defect then led to a lower form of the cell, in which it needn't be a typical one", "that_O_in_the_perfect_film": {"its_metals_(and_how_many_O_each_has)": "Sn at 2.01 Å (6 O), In at 2.12 Å (5 O), In at 2.17 Å (6 O), In at 2.23 Å (6 O)", "Bader_charge_e": -1.3, "electron's_potential_energy_over_the_mean_at_O_eV": -0.06, "atoms_within_3.5_Å_xyz": "O 0.00 0.00 0.00; Sn -0.16 0.46 1.96; In 0.27 -2.10 -0.02; In 1.33 1.55 -0.73; In -1.62 0.14 -1.52; O -0.13 -1.42 -2.10; O 0.47 2.26 1.20; O -0.66 -1.73 1.98; O -0.21 1.59 -2.24; O 1.59 -0.49 2.33; O -2.22 0.76 1.73; O -2.77 -1.36 -0.42; O 2.27 -2.36 -0.06; O 2.59 0.40 -2.08; In -2.73 -1.31 1.71"}, "cell's_gap_eV": {"r²SCAN": 1.28, "HSE06": 2.35, "DD-PBE0": 3.13, "HISS": 3.28, "HSE06, relaxed": 2.42}, "calculated_static_permittivity_in_the_correction": 14.9, "charges": [{"charge": "+2", "starting_structures": "29, of which 1 went to another place or bonding", "has_settled_at_another_O_site": {"its_metals_(and_how_many_O_each_has)": "Zn at 1.88 Å (4 O), Zn at 2.05 Å (5 O), In at 2.22 Å (5 O), In at 2.24 Å (6 O)", "Bader_charge_e": -1.28, "electron's_potential_energy_over_the_mean_at_O_eV": 0.7}, "from_the_chosen_site_Å": 2.54, "film's_change": {"furthest_move": "O by 2.19 Å", "move_over_0.5_Å": "6 O, 2 Ga, 2 Zn and 1 In", "bonds_broken": "1 In–O, 2 Ga–O and 5 Zn–O", "bonds_made": "2 In–O, 3 Ga–O, 1 Sn–O and 4 Zn–O"}, "atoms_within_3.5_Å_xyz": "O -1.18 0.17 -1.02; Zn -0.74 -1.67 -0.37; O 0.10 0.97 1.93; Zn 0.29 1.50 -1.66; In -1.66 1.43 0.67; In 0.52 -1.09 2.51; O -0.18 2.79 -0.20; O -0.88 -2.31 1.46; O 0.52 -2.54 -1.52; O 2.27 -1.25 1.54; O 1.12 0.25 -2.95; O 2.69 1.75 -0.04; O -2.77 -0.09 1.66; In 1.42 2.79 1.31", "formation_energy_eV": {"r²SCAN": 1.04, "HSE06": 1.24, "DD-PBE0": 1.94, "HISS": 2.31, "HSE06, relaxed": 1.33}, "of_which_the_images'_correction_in_r²SCAN_eV": 0.28, "formation_energy_at_the_chosen_site,_before_it_settles_eV": {"r²SCAN": 2.23, "HSE06": 2.4, "DD-PBE0": 3.11, "HISS": 3.51, "HSE06, relaxed": 2.5}}, {"charge": "+1", "starting_structures": "3, of which 3 gave electrons to the conduction band", "no_form": "r²SCAN found none here, and the hybrids weren't tried."}, {"charge": "0", "starting_structures": "36, of which 19 gave electrons to the conduction band", "trapped_electrons": {"of_the_highest_filled_level": "Sn with 4 O has 19% (and gains 0.82 e), In with 4 O has 8% (and gains 0.26 e)", "closest_of_those_metals": "Sn–In at 2.93 Å, against 3.26 in the perfect film"}, "film's_change": {"furthest_move": "O by 0.89 Å", "move_over_0.5_Å": "3 O and 1 Zn", "bonds_broken": "1 Sn–O and 3 Zn–O", "bonds_made": "2 In–O, 1 Ga–O and 2 Zn–O"}, "atoms_within_3.5_Å_xyz": "Sn -0.25 0.39 1.80; In 0.15 -2.05 0.24; O -0.23 -1.16 -1.73; O 0.26 2.09 0.88; In 1.36 1.72 -0.89; In -1.98 0.08 -1.65; O -0.33 1.59 -2.17; O 1.47 -0.73 2.26; O -2.39 0.74 1.66; O 2.08 -2.44 -0.22; O -2.90 -1.43 -0.41; O 2.52 0.39 -2.20; O -0.82 -2.56 2.13", "trapped_electrons'_Kohn–Sham_level_eV": {"r²SCAN": -0.36, "HSE06": -0.88, "DD-PBE0": -1.59, "HISS": -1.36, "HSE06, relaxed": -1.03}, "formation_energy_eV": {"r²SCAN": 3.19, "HSE06": 3.06, "DD-PBE0": 3.11, "HISS": 3.67, "HSE06, relaxed": 3.07}}], "level_(+2/0)_from_the_conduction_edge_eV": {"r²SCAN": 1.07, "HSE06": 0.91, "DD-PBE0": 0.59, "HISS": 0.68, "HSE06, relaxed": 0.87}, "stable_charge_at_the_conduction_edge,_before_any_hop": {"r²SCAN": "+2", "HSE06": "+2", "DD-PBE0": "+2", "HISS": "+2", "HSE06, relaxed": "+2"}, "those_methods_agree_on_it": true, "levels_with_every_charge_at_the_chosen_site_eV": {"(+2/0)": {"r²SCAN": 0.48, "HSE06": 0.33, "DD-PBE0": 0.0, "HISS": 0.08, "HSE06, relaxed": 0.29}}, "notes": ["Adding this defect and undoing it lowered the cell by 0.40 eV in r²SCAN, so the search began again from the lower cell, in which the chosen O may have moved, and all values are counted from that."], "note_on_the_runs": "A run of rough relaxations has up to four, with the time of all and the steps of the longest.", "run_times": ["rough r²SCAN relaxations of a search, in our DFT code, 129 runs (144 to 145 atoms): 60 to 2,453 s each on 4 vCPUs (AMD EPYC, AMD EPYC 9755, Intel Xeon).", "relaxations with a learned potential, and not DFT, 5 runs (144 atoms): 5 to 9 s each on one shared H100.", "r²SCAN relaxation and single point, in our DFT code, 7 runs (144 to 145 atoms): 115 to 325 s each on 8 vCPUs (AMD EPYC, Intel Xeon).", "single points in HSE06, DD-PBE0, HISS, with the search for lower states, in our DFT code, 4 runs (144 to 145 atoms): 39 to 54 s each on one H100.", "HSE06 relaxation and single point, in our DFT code, 4 runs (144 to 145 atoms): 24 to 39 s each on one H100.", "the molecule O₂ in each method, in our DFT code (2 atoms): 82 s on one H200.", "r²SCAN force constants by finite differences, in our DFT code (145 atoms): 178 s on 8 vCPUs (AMD EPYC).", "single points in r²SCAN, HSE06, DD-PBE0, HISS, with the search for lower states, in our DFT code (145 atoms): 138 s on one H100.", "single points in HSE06, with the search for lower states, in our DFT code (145 atoms): 32 s on one H100."]}